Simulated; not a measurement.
{"material": "amorphous SiO₂/largely crystalline HfO₂ with an oxide layer of 50% Nd and 50% U, at 3.6×10¹⁴ cations/cm²", "family": "thinner and thicker dipole layers between amorphous silica and largely crystalline hafnia", "design": {"dopant": "U", "codopant": "Nd", "share": 50, "cations": 4}, "added_cations_1e14_per_cm2": {"Nd": 1.81, "U": 1.81}, "method": "Learned potentials made this structure. NEP89 quenched the two films, and PET-MAD relaxed them, and then, with every mass set to 25 u, melted the middle of the stack at 5000 K, held it at 3200 K for 4.5 ps, cooled it to 1400 K in 9 ps and then to 100 K, and relaxed it. r²SCAN in our DFT code at 500 eV (PAW, Γ point, dipole correction) then relaxed it for up to 12 steps, towards 0.12 eV/Å. Atoms tagged 0 stayed where the potentials put them, and those tagged 2 moved as one body. The undoped stacks' and crystalline oxides' values were calculated beforehand in our DFT code, with the same PAW files. A threshold shift is the vacuum step of a blank, which is the same stack with a layer of HfO₂, less this stack's. The learned potential is poor for open 4f shells, so it melted La in place of Nd, and only the DFT relaxation tells the two apart. There Nd is trivalent, with its 4f electrons held in the core, so their levels are left out of the gap. The blank's layer has as many cations as this one. What HSE06 adds to the blank is taken from a blank with eight. No cell was tested for whether bonds still join the silica to the hafnia.", "check_against_measurements": "At this dose the method failed its check. With La, Al and Y, mean shifts from the blank were 0.165 V off, where predicting no shift gives 0.166, though the three came out in the measured order. From the stack with no layer, which wasn't the check's zero, they were 0.05 V off. The measured values were interpolated or scaled from other doses, and the other elements and quantities are unchecked at this one. No measured shift was compared for Nd. No measured shift was compared for U.", "limits": "There is no silicon channel, gate metal or fixed charge, and the layer was put at the interface by hand. The potentials have no explicit long-range electrostatics. PET-MAD's energies favour large dipoles more than r²SCAN's do, so it probably exaggerates differences between layers. The slab's free faces can set its gap. The melt's height is fixed by an assumed volume for each oxide, which the added thickness mostly repeats.", "note": "This is one small glass. Its step scatters from glass to glass by 0.6 to 1.2 V, depending on the layer, so only the mean of many is a prediction. A state's shares are as our DFT code divides it among the atoms, and another division would give other shares.", "caution": "Some of these results are doubtful; see the notes after them.", "zero_of_the_shifts": "The blank only adds HfO₂ to HfO₂, which should shift nothing, yet its vacuum step lies 0.21 ± 0.05 V from that of the stack with no layer, for an unknown cause. So the zero of these shifts is unsure by about that much, and those from the blank were mostly more negative than the measured ones.", "threshold_shift_of_all_cells_V": {"mean": -0.228, "standard_error": 0.063, "cells": 125, "mean_from_the_stack_with_no_layer": -0.016}, "r2SCAN": {"vacuum_step_hafnia_less_silica_eV": -0.521, "slab_gap_eV": 0.564, "highest_filled_state_shares": {"O": 0.95, "Si": 0.0, "Hf": 0.04, "U": 0.0, "Nd": 0.0}, "lowest_empty_state_shares": {"O": 0.09, "Si": 0.0, "Hf": 0.0, "U": 0.91, "Nd": 0.0}, "threshold_shift_V": -1.297, "largest_force_left_eV_per_angstrom": 0.069, "dopants": {"Nd": {"effective_coordination_number": 4.91, "oxygen_bond_angstrom": 2.388, "share_of_its_oxygens_on_Si": 0.36, "share_of_its_oxygens_on_Hf": 0.64}, "U": {"effective_coordination_number": 5.14, "oxygen_bond_angstrom": 2.046, "share_of_its_oxygens_on_Si": 0.5, "share_of_its_oxygens_on_Hf": 0.42}}, "Si_O_Si_bridges": 43, "oxygens_on_one_Si": 10, "O_O_bonds": 0}, "structure_from_the_learned_potentials": {"cell_angstrom": [10.5, 10.5, 29.0], "elements": "O O O Si O O Si Si O O O O O O Si O O Si Si O O O Si O O Si Si Si Si O O O Si Si O O O O O O O O O Si O Si O O O O O O Si Si Si O Si O Si O Si O O Si O Si Si O O O O O O O Hf Hf O O O Hf O O O Hf O Hf Hf O O O O Hf O Hf O O Hf O Hf O Hf O O Hf O Hf O O O O O O Hf O O O O Hf Hf Hf O O O O O Hf O Hf O O O Hf Hf Hf O O Hf O Hf O O O O O U O O Nd O O O O U O Nd O O", "tags": "0101010001001100011110011111000000101000011100110011001110000000111100112121111221111222211111112111122221221222211122112221111212112112212211211111111111111", "positions_angstrom": [[1.491, 1.993, 9.104], [1.948, 4.716, 10.135], [9.067, 2.102, 5.598], [6.691, 8.955, 11.197], [9.126, 8.83, 7.756], [5.268, 3.694, 14.067], [10.117, 4.784, 8.48], [3.852, 3.66, 6.767], [1.049, 8.034, 7.822], [5.374, 8.394, 10.443], [8.272, 7.332, 5.755], [5.706, 0.946, 8.325], [7.469, 2.063, 10.134], [0.238, 10.137, 9.258], [5.2, 6.271, 7.381], [8.322, 10.027, 5.56], [3.523, 3.583, 8.327], [0.785, 0.91, 10.042], [2.148, 4.252, 11.699], [0.643, 3.888, 12.248], [0.067, 8.506, 12.146], [2.605, 4.09, 5.854], [10.39, 8.672, 8.758], [1.85, 0.37, 11.108], [9.555, 6.063, 12.1], [8.603, 2.016, 11.281], [9.434, 0.292, 13.665], [9.789, 4.543, 11.636], [1.323, 4.971, 6.229], [8.034, 4.657, 5.952], [4.728, 7.453, 6.376], [4.507, 6.543, 8.829], [7.152, 0.854, 9.076], [3.943, 8.838, 6.671], [2.852, 8.068, 10.664], [4.949, 4.838, 6.677], [9.831, 4.6, 10.028], [9.481, 3.463, 7.776], [6.614, 1.457, 5.879], [8.233, 0.871, 7.857], [0.058, 4.29, 5.49], [7.204, 10.107, 10.135], [8.704, 9.419, 14.093], [4.042, 7.966, 9.56], [1.112, 4.947, 7.857], [1.286, 8.006, 6.21], [10.039, 1.676, 10.695], [3.024, 2.94, 11.142], [4.82, 10.1, 6.245], [6.773, 6.34, 7.642], [8.593, 3.481, 12.014], [10.085, 7.581, 9.894], [9.26, 3.594, 6.158], [5.319, 1.043, 6.734], [2.522, 3.257, 9.549], [3.481, 5.968, 15.151], [7.098, 9.182, 14.331], [9.29, 6.03, 7.84], [9.034, 8.709, 6.131], [0.013, 8.662, 5.482], [8.076, 6.075, 6.759], [2.578, 8.879, 5.821], [1.52, 6.485, 5.732], [8.101, 0.973, 6.234], [7.949, 7.94, 11.337], [2.264, 6.168, 14.117], [9.501, 7.526, 11.397], [2.704, 5.324, 12.757], [3.565, 8.89, 8.25], [4.25, 2.17, 6.338], [0.558, 0.219, 13.545], [8.413, 0.931, 12.494], [6.898, 5.366, 22.812], [3.253, 4.509, 17.404], [4.185, 5.603, 22.912], [4.627, 8.671, 19.253], [2.362, 7.788, 13.864], [2.185, 1.76, 18.442], [7.714, 4.093, 19.779], [4.302, 1.7, 22.951], [8.209, 0.251, 22.954], [5.466, 6.789, 18.662], [8.506, 4.294, 14.864], [9.761, 8.64, 19.022], [8.228, 5.12, 17.362], [6.967, 7.293, 22.126], [1.403, 3.559, 21.343], [5.264, 7.316, 23.345], [10.483, 3.483, 22.931], [0.147, 1.021, 17.081], [6.501, 10.414, 15.262], [0.964, 1.516, 15.322], [8.494, 10.13, 18.212], [10.0, 5.026, 15.905], [8.328, 1.285, 20.559], [2.234, 0.004, 15.796], [9.56, 9.073, 22.747], [2.267, 4.376, 19.718], [3.996, 5.408, 19.214], [3.434, 9.255, 17.77], [9.574, 1.428, 18.928], [8.026, 8.051, 23.518], [8.312, 6.176, 20.981], [9.176, 5.102, 22.506], [5.693, 1.949, 21.518], [1.693, 10.299, 17.804], [2.716, 2.109, 21.87], [4.896, 5.39, 21.097], [3.245, 7.152, 19.92], [2.331, 5.015, 22.349], [2.98, 10.492, 23.111], [8.485, 9.006, 21.037], [6.387, 3.871, 21.364], [5.814, 5.155, 16.622], [3.395, 9.686, 20.721], [0.557, 3.393, 16.081], [10.259, 6.762, 22.992], [4.175, 8.929, 22.581], [6.809, 6.962, 17.105], [6.762, 0.232, 17.564], [4.633, 3.65, 23.426], [5.493, 0.01, 23.072], [8.02, 3.29, 22.41], [10.134, 3.353, 18.854], [0.149, 7.084, 19.856], [9.348, 5.472, 19.196], [5.292, 3.799, 19.263], [9.387, 1.794, 22.288], [0.331, 5.45, 17.701], [0.208, 0.345, 22.899], [6.826, 7.787, 15.131], [6.8, 3.716, 17.956], [6.829, 0.11, 21.446], [1.468, 3.546, 17.987], [0.469, 10.318, 19.563], [2.879, 7.343, 22.807], [1.689, 0.213, 21.378], [7.891, 2.013, 17.776], [1.295, 6.82, 21.6], [5.8, 8.764, 21.178], [0.346, 1.858, 20.822], [10.474, 4.977, 20.957], [0.837, 8.789, 21.714], [5.886, 0.032, 19.324], [4.265, 3.957, 15.678], [2.785, 2.665, 15.174], [6.399, 9.283, 12.799], [3.974, 9.025, 15.477], [8.362, 7.322, 18.335], [3.52, 9.961, 13.19], [5.915, 8.83, 17.354], [0.78, 5.849, 14.619], [2.011, 9.236, 12.345], [5.717, 2.478, 16.545], [7.304, 2.588, 14.508], [0.505, 8.734, 17.527], [9.401, 1.463, 14.78]]}, "structure_after_r2SCAN": {"cell_angstrom": [10.5, 10.5, 29.0], "elements": "O O O Si O O Si Si O O O O O O Si O O Si Si O O O Si O O Si Si Si Si O O O Si Si O O O O O O O O O Si O Si O O O O O O Si Si Si O Si O Si O Si O O Si O Si Si O O O O O O O Hf Hf O O O Hf O O O Hf O Hf Hf O O O O Hf O Hf O O Hf O Hf O Hf O O Hf O Hf O O O O O O Hf O O O O Hf Hf Hf O O O O O Hf O Hf O O O Hf Hf Hf O O Hf O Hf O O O O O U O O Nd O O O O U O Nd O O", "tags": "0101010001001100011110011111000000101000011100110011001110000000111100112121111221111222211111112111122221221222211122112221111212112112212211211111111111111", "positions_angstrom": [[1.491, 1.993, 9.104], [1.941, 4.718, 10.114], [9.067, 2.102, 5.598], [6.716, 8.941, 11.136], [9.126, 8.83, 7.756], [5.32, 3.729, 13.881], [10.117, 4.784, 8.48], [3.852, 3.66, 6.767], [1.049, 8.034, 7.822], [5.415, 8.387, 10.369], [8.272, 7.332, 5.755], [5.706, 0.946, 8.325], [7.464, 2.09, 10.093], [0.216, 10.142, 9.256], [5.2, 6.271, 7.381], [8.322, 10.027, 5.56], [3.523, 3.583, 8.327], [0.781, 0.909, 10.03], [2.155, 4.268, 11.679], [0.654, 3.902, 12.244], [0.126, 8.461, 12.158], [2.605, 4.09, 5.854], [10.39, 8.672, 8.758], [1.88, 0.36, 11.061], [9.548, 6.06, 12.09], [8.593, 2.024, 11.239], [9.402, 0.318, 13.59], [9.788, 4.541, 11.637], [1.323, 4.971, 6.229], [8.034, 4.657, 5.952], [4.728, 7.453, 6.376], [4.507, 6.543, 8.829], [7.152, 0.854, 9.076], [3.943, 8.838, 6.671], [2.88, 8.088, 10.67], [4.949, 4.838, 6.677], [9.834, 4.594, 10.027], [9.481, 3.463, 7.776], [6.614, 1.457, 5.879], [8.233, 0.871, 7.857], [0.058, 4.29, 5.49], [7.241, 10.105, 10.105], [8.703, 9.427, 14.011], [4.053, 7.968, 9.549], [1.112, 4.947, 7.857], [1.286, 8.006, 6.21], [10.044, 1.673, 10.699], [3.024, 2.952, 11.132], [4.82, 10.1, 6.245], [6.773, 6.34, 7.642], [8.587, 3.477, 11.981], [10.123, 7.573, 9.892], [9.26, 3.594, 6.158], [5.319, 1.043, 6.734], [2.517, 3.256, 9.544], [3.56, 5.994, 15.064], [7.099, 9.157, 14.219], [9.29, 6.03, 7.84], [9.034, 8.709, 6.131], [0.013, 8.662, 5.482], [8.076, 6.075, 6.759], [2.578, 8.879, 5.821], [1.52, 6.485, 5.732], [8.101, 0.973, 6.234], [7.994, 7.956, 11.301], [2.34, 6.222, 14.05], [9.533, 7.515, 11.388], [2.736, 5.372, 12.681], [3.565, 8.89, 8.25], [4.25, 2.17, 6.338], [0.522, 0.245, 13.408], [8.347, 0.936, 12.434], [6.941, 5.308, 22.63], [3.317, 4.432, 17.213], [4.229, 5.545, 22.73], [4.648, 8.621, 19.087], [2.53, 7.846, 13.804], [2.155, 1.726, 18.193], [7.763, 4.042, 19.599], [4.346, 1.642, 22.769], [8.253, 0.194, 22.772], [5.511, 6.739, 18.498], [8.568, 4.364, 14.646], [9.798, 8.588, 18.87], [8.266, 5.079, 17.186], [7.01, 7.236, 21.943], [1.447, 3.501, 21.161], [5.307, 7.258, 23.163], [10.527, 3.426, 22.749], [0.151, 0.964, 16.861], [6.449, 10.371, 15.127], [1.005, 1.53, 15.165], [8.542, 10.081, 18.053], [10.034, 5.055, 15.743], [8.379, 1.227, 20.376], [2.308, 0.013, 15.598], [9.603, 9.016, 22.565], [2.307, 4.336, 19.529], [4.049, 5.35, 19.05], [3.44, 9.182, 17.585], [9.637, 1.387, 18.761], [8.069, 7.994, 23.336], [8.356, 6.118, 20.799], [9.219, 5.045, 22.324], [5.736, 1.892, 21.336], [1.691, 10.229, 17.583], [2.76, 2.052, 21.688], [4.939, 5.332, 20.915], [3.29, 7.096, 19.753], [2.375, 4.958, 22.167], [3.024, 10.434, 22.929], [8.528, 8.949, 20.854], [6.431, 3.814, 21.182], [5.853, 5.114, 16.466], [3.433, 9.638, 20.524], [0.58, 3.408, 15.884], [10.302, 6.705, 22.809], [4.218, 8.872, 22.399], [6.847, 6.913, 16.958], [6.827, 0.178, 17.426], [4.676, 3.593, 23.244], [5.537, -0.047, 22.89], [8.064, 3.232, 22.228], [10.163, 3.316, 18.652], [0.193, 7.028, 19.674], [9.391, 5.423, 19.035], [5.334, 3.731, 19.084], [9.43, 1.737, 22.106], [0.377, 5.432, 17.534], [0.251, 0.288, 22.717], [6.834, 7.75, 14.978], [6.858, 3.673, 17.799], [6.873, 0.052, 21.264], [1.496, 3.545, 17.801], [0.525, 10.264, 19.364], [2.922, 7.286, 22.625], [1.732, 0.156, 21.196], [7.911, 1.961, 17.633], [1.339, 6.763, 21.418], [5.844, 8.706, 20.996], [0.386, 1.806, 20.627], [10.515, 4.912, 20.771], [0.881, 8.732, 21.532], [5.931, -0.02, 19.158], [4.322, 3.948, 15.495], [2.815, 2.692, 14.936], [6.383, 9.269, 12.713], [4.109, 9.081, 15.392], [8.398, 7.282, 18.162], [3.54, 10.054, 13.068], [5.924, 8.786, 17.19], [0.843, 5.96, 14.519], [2.033, 9.265, 12.331], [5.816, 2.49, 16.281], [7.339, 2.645, 14.373], [0.49, 8.691, 17.321], [9.384, 1.502, 14.67]]}, "notes_on_the_results": {"known_limit": "Where our DFT code holds a lanthanide's 4f shell in the core, it uses pslibrary's PAW files with an added f projector. That projector was set by agreement with VASP, so a repeat in VASP isn't wholly independent. "}, "run_times": ["melt and quench of 2 cells with the learned potential PET-MAD, 64 runs (157 atoms): 1,991 to 5,179 s each on 4 vCPUs (AMD EPYC, Intel Xeon).", "r²SCAN relaxation in our DFT code, 126 runs (157 atoms): 367 to 2,082 s each on 16 vCPUs (AMD EPYC, Intel Xeon).", "HSE06 single point in our DFT code, 4 runs (157 atoms): 545 to 947 s each on 16 vCPUs (AMD EPYC)."]}